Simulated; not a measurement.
{"series": "Ions by the loss of O from CoOBrₙ, in the gas", "what_changes": "the number of Br ligands, n", "about": "These values are gathered from the members' own records, and the series may have further members that aren't given here. A pair of members is compared in the methods that have both. The methods disagree on it if two put it in opposite orders, each by more than any stated margin, and it's otherwise too close to tell if one is within that margin. Signs are counted likewise. A percentage is null where the mean size is within the margin. Agreement between methods doesn't show that they're right.", "quantities": [{"quantity": "the threshold at 0 K of dissociative attachment, with the electron on what is lost, in eV", "methods_and_checks": ["A threshold is the least energy that an electron has to bring for the parts at rest, with no barrier or resonance calculated, and a negative one means that the step gives out energy. Single points in PySCF, in a triple-zeta basis with diffuse functions (quadruple zeta for CCSD(T)), on ωB97X-D3(BJ) structures, with a shared spin–orbit shift and, unless the value is vertical, zero-point energy. A member may never have been made. Each ion has the lowest form that any start reached. Other isomers weren't searched for, and may lie lower. Thresholds of attachment aren't checked against measurements."], "members": [{"member": "e⁻ + CoO → Co + O⁻", "note": "ωB97M-V is 0.51 eV from CCSD(T) for this value, so the main value is unsure. In the reference determinant of B2GP-PLYP-D3(BJ), CoO is a mixture of spins (⟨S²⟩ is 4.24, against 3.75 for a pure quartet), which makes B2GP-PLYP-D3(BJ) less sure.", "ωB97M-V": 2.59, "PBE0-D3(BJ)": 2.53, "r²SCAN-D4": 3.01, "B2GP-PLYP-D3(BJ)": 1.98, "CCSD(T)": 3.1}, {"member": "e⁻ + CoOBr → CoBr + O⁻", "note": "ωB97M-V is 0.71 eV from CCSD(T) for this value, so the main value is unsure. In the reference determinant of B2GP-PLYP-D3(BJ), CoBr is a mixture of spins (⟨S²⟩ is 2.90, against 2.00 for a pure triplet), which makes B2GP-PLYP-D3(BJ) less sure. Its own record has more doubts.", "ωB97M-V": 2.32, "PBE0-D3(BJ)": 2.71, "r²SCAN-D4": 3.24, "B2GP-PLYP-D3(BJ)": 3.46, "CCSD(T)": 3.04}, {"member": "e⁻ + CoOBr2 → CoBr2 + O⁻", "note": "ωB97M-V is 0.81 eV from CCSD(T) for this value, so the main value is unsure. CCSD(T) is unsure, since its triples move it by 0.96 eV for this value.", "ωB97M-V": -0.1, "PBE0-D3(BJ)": 0.39, "r²SCAN-D4": 1.48, "B2GP-PLYP-D3(BJ)": -0.23, "CCSD(T)": 0.71}], "agreement": {"margin": 0.05, "all methods": {"on_each_member's_sign": {"agree": 2, "disagree": 1}, "on_each_pair's_order": {"agree": 2, "disagree": 1}}, "PBE0-D3(BJ) against ωB97M-V": {"on_each_member's_sign": {"agree": 2, "disagree": 1}, "on_each_pair's_order": {"agree": 2, "disagree": 1}, "mean_difference": 0.273, "mean_absolute_difference_as_percent_of_the_mean_size": 18.8, "mean_absolute_difference_in_changes_between_members_as_percent_of_their_mean_size": 20.4}, "r²SCAN-D4 against ωB97M-V": {"on_each_member's_sign": {"agree": 2, "disagree": 1}, "on_each_pair's_order": {"agree": 2, "disagree": 1}, "mean_difference": 0.973, "mean_absolute_difference_as_percent_of_the_mean_size": 58.3, "mean_absolute_difference_in_changes_between_members_as_percent_of_their_mean_size": 43.1}, "B2GP-PLYP-D3(BJ) against ωB97M-V": {"on_each_member's_sign": {"agree": 3, "disagree": 0}, "on_each_pair's_order": {"agree": 2, "disagree": 1}, "mean_difference": 0.133, "mean_absolute_difference_as_percent_of_the_mean_size": 37.5, "mean_absolute_difference_in_changes_between_members_as_percent_of_their_mean_size": 65.1}, "CCSD(T) against ωB97M-V": {"on_each_member's_sign": {"agree": 2, "disagree": 1}, "on_each_pair's_order": {"agree": 3, "disagree": 0}, "mean_difference": 0.68, "mean_absolute_difference_as_percent_of_the_mean_size": 40.7, "mean_absolute_difference_in_changes_between_members_as_percent_of_their_mean_size": 11.2}}}, {"quantity": "the threshold at 0 K of dissociative ionisation, in eV", "methods_and_checks": ["A threshold is the least energy that an electron has to bring for the parts at rest, with no barrier or resonance calculated, and a negative one means that the step gives out energy. Single points in PySCF, in a triple-zeta basis with diffuse functions (quadruple zeta for CCSD(T)), on ωB97X-D3(BJ) structures, with a shared spin–orbit shift and, unless the value is vertical, zero-point energy. A member may never have been made. Each ion has the lowest form that any start reached. Other isomers weren't searched for, and may lie lower. The check that follows covers only the members that are marked as within it. On 16 measured thresholds of dissociative ionisation (of halomethanes, three hydrides and three carbonyls), ωB97M-V is off by a mean of 0.25 eV (2.1%), which passes the limit of 3% that was set beforehand, as do its trends."], "members": [{"member": "e⁻ + CoO → Co⁺ + O + 2 e⁻", "note": "ωB97M-V is 0.58 eV from CCSD(T) for this value, so the main value is unsure. CCSD(T) is unsure, since its triples move it by 0.93 eV for this value. Its own record has more doubts.", "ωB97M-V": 11.31, "PBE0-D3(BJ)": 11.52, "r²SCAN-D4": 12.48, "B2GP-PLYP-D3(BJ)": 10.78, "CCSD(T)": 11.89}, {"member": "e⁻ + CoOBr → CoBr⁺ + O + 2 e⁻", "note": "ωB97M-V is 0.53 eV from CCSD(T) for this value, so the main value is unsure. CCSD(T) is unsure, since its triples move it by 0.71 eV for this value. Its own record has more doubts.", "ωB97M-V": 12.44, "PBE0-D3(BJ)": 12.54, "r²SCAN-D4": 13.21, "B2GP-PLYP-D3(BJ)": 12.93, "CCSD(T)": 12.96}, {"member": "e⁻ + CoOBr2 → CoBr2⁺ + O + 2 e⁻", "note": "ωB97M-V is 0.45 eV from CCSD(T) for this value, so the main value is unsure. CCSD(T) is unsure, since its triples move it by 0.67 eV for this value. Its own record has more doubts.", "ωB97M-V": 11.82, "PBE0-D3(BJ)": 11.72, "r²SCAN-D4": 12.5, "B2GP-PLYP-D3(BJ)": 11.19, "CCSD(T)": 12.28}], "agreement": {"margin": 0.05, "all methods": {"on_each_member's_sign": {"agree": 3, "disagree": 0}, "on_each_pair's_order": {"agree": 2, "disagree": 0, "too_close_to_tell": 1}}, "PBE0-D3(BJ) against ωB97M-V": {"on_each_member's_sign": {"agree": 3, "disagree": 0}, "on_each_pair's_order": {"agree": 3, "disagree": 0}, "mean_difference": 0.07, "mean_absolute_difference_as_percent_of_the_mean_size": 1.2, "mean_absolute_difference_in_changes_between_members_as_percent_of_their_mean_size": 27.4}, "r²SCAN-D4 against ωB97M-V": {"on_each_member's_sign": {"agree": 3, "disagree": 0}, "on_each_pair's_order": {"agree": 2, "disagree": 0, "too_close_to_tell": 1}, "mean_difference": 0.873, "mean_absolute_difference_as_percent_of_the_mean_size": 7.4, "mean_absolute_difference_in_changes_between_members_as_percent_of_their_mean_size": 43.4}, "B2GP-PLYP-D3(BJ) against ωB97M-V": {"on_each_member's_sign": {"agree": 3, "disagree": 0}, "on_each_pair's_order": {"agree": 3, "disagree": 0}, "mean_difference": -0.223, "mean_absolute_difference_as_percent_of_the_mean_size": 4.6, "mean_absolute_difference_in_changes_between_members_as_percent_of_their_mean_size": 99.1}, "CCSD(T) against ωB97M-V": {"on_each_member's_sign": {"agree": 3, "disagree": 0}, "on_each_pair's_order": {"agree": 3, "disagree": 0}, "mean_difference": 0.52, "mean_absolute_difference_as_percent_of_the_mean_size": 4.4, "mean_absolute_difference_in_changes_between_members_as_percent_of_their_mean_size": 10.6}}}, {"quantity": "the threshold at 0 K of dissociative attachment, with the electron on what remains, in eV", "methods_and_checks": ["A threshold is the least energy that an electron has to bring for the parts at rest, with no barrier or resonance calculated, and a negative one means that the step gives out energy. Single points in PySCF, in a triple-zeta basis with diffuse functions (quadruple zeta for CCSD(T)), on ωB97X-D3(BJ) structures, with a shared spin–orbit shift and, unless the value is vertical, zero-point energy. A member may never have been made. Each ion has the lowest form that any start reached. Other isomers weren't searched for, and may lie lower. Thresholds of attachment aren't checked against measurements."], "members": [{"member": "e⁻ + CoO → Co⁻ + O", "note": "ωB97M-V is 0.36 eV from CCSD(T) for this value, so the main value is unsure. In the reference determinant of B2GP-PLYP-D3(BJ), CoO is a mixture of spins (⟨S²⟩ is 4.24, against 3.75 for a pure quartet), which makes B2GP-PLYP-D3(BJ) less sure.", "ωB97M-V": 3.06, "PBE0-D3(BJ)": 3.03, "r²SCAN-D4": 3.59, "B2GP-PLYP-D3(BJ)": 2.49, "CCSD(T)": 3.43}, {"member": "e⁻ + CoOBr → CoBr⁻ + O", "note": "The methods disagree on the spin of CoBr⁻: the doublet is lower in B2GP-PLYP-D3(BJ), by up to 0.02 eV. The relaxed CoBr⁻ is taken as the quartet in every method. ωB97M-V is 0.50 eV from CCSD(T) for this value, so the main value is unsure.", "ωB97M-V": 2.42, "PBE0-D3(BJ)": 2.6, "r²SCAN-D4": 3.14, "B2GP-PLYP-D3(BJ)": 3.07, "CCSD(T)": 2.92}, {"member": "e⁻ + CoOBr2 → CoBr2⁻ + O", "note": "ωB97M-V is 0.78 eV from CCSD(T) for this value, so the main value is unsure. CCSD(T) is unsure, since its triples move it by 0.89 eV for this value.", "ωB97M-V": -1.3, "PBE0-D3(BJ)": -0.78, "r²SCAN-D4": 0.36, "B2GP-PLYP-D3(BJ)": -1.76, "CCSD(T)": -0.52}], "agreement": {"margin": 0.05, "all methods": {"on_each_member's_sign": {"agree": 2, "disagree": 1}, "on_each_pair's_order": {"agree": 2, "disagree": 1}}, "PBE0-D3(BJ) against ωB97M-V": {"on_each_member's_sign": {"agree": 3, "disagree": 0}, "on_each_pair's_order": {"agree": 3, "disagree": 0}, "mean_difference": 0.223, "mean_absolute_difference_as_percent_of_the_mean_size": 10.8, "mean_absolute_difference_in_changes_between_members_as_percent_of_their_mean_size": 12.6}, "r²SCAN-D4 against ωB97M-V": {"on_each_member's_sign": {"agree": 2, "disagree": 1}, "on_each_pair's_order": {"agree": 3, "disagree": 0}, "mean_difference": 0.97, "mean_absolute_difference_as_percent_of_the_mean_size": 42.9, "mean_absolute_difference_in_changes_between_members_as_percent_of_their_mean_size": 25.9}, "B2GP-PLYP-D3(BJ) against ωB97M-V": {"on_each_member's_sign": {"agree": 3, "disagree": 0}, "on_each_pair's_order": {"agree": 2, "disagree": 1}, "mean_difference": -0.127, "mean_absolute_difference_as_percent_of_the_mean_size": 24.8, "mean_absolute_difference_in_changes_between_members_as_percent_of_their_mean_size": 28.0}, "CCSD(T) against ωB97M-V": {"on_each_member's_sign": {"agree": 3, "disagree": 0}, "on_each_pair's_order": {"agree": 3, "disagree": 0}, "mean_difference": 0.55, "mean_absolute_difference_as_percent_of_the_mean_size": 24.3, "mean_absolute_difference_in_changes_between_members_as_percent_of_their_mean_size": 9.4}}}]}